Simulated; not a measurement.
{"formula": "TiO(SeO4)", "space_group": "C2/c", "property": "spin–orbit splittings at the band edges", "method": {"name": "r²SCAN with spin–orbit coupling", "program": "dft", "known_error": "In our tests on 11 semiconductors with no atom heavier than tellurium, r²SCAN's split-off energies were typically 5% under the measured ones (in Carrier and Wei, arXiv:cond-mat/0403409), while its gaps are usually too narrow, and its spin splittings have had only one test against measurement (Sakano et al., arXiv:1205.3005)."}, "notes": ["The bands, and so the gap, were made self-consistent with spin–orbit coupling, with no atom moved.", "The crystal has an inversion, which with time reversal keeps every level twofold, so no band's spins are split.", "Coordinates of k are in the reciprocal axes of the conventional cell.", "The remaining notes are on the crystal's structure and ground state.", "In a wide-gap oxide of Ti, V, Nb, Ta, Mo or W, the gap in r²SCAN is typically 0 to 15% below the measured edge of absorption, by our tests."], "structure": {"cell": {"a": 5.321, "b": 14.18, "c": 9.767, "beta": 90.97}, "sites": [["Ti", "4c", 0.25, 0.25, 0], ["Ti", "4e", 0, 0.5926, 0.25], ["Se", "8f", 0.2482, 0.1091, 0.5647], ["O", "8f", 0.0346, 0.1513, 0.9112], ["O", "8f", 0.0477, 0.3041, 0.4055], ["O", "8f", 0.1856, 0.3283, 0.8498], ["O", "8f", 0.2173, 0.4756, 0.3269], ["O", "8f", 0.2361, 0.4303, 0.5938]], "relaxed_in": "r²SCAN", "starting_structure": "a guess, made by putting other elements into another crystal's structure, and relaxing or resizing it with learned potentials"}, "values": {"r²SCAN_gap_without_the_coupling_eV": 3.12, "r²SCAN_gap_with_the_coupling_eV": 3.12, "valence_top_at": "near k = (0, 0.67, 0)", "conduction_bottom_at": "zone-boundary point k = (0, 1, 0)", "valence_spin_splitting_meV": 0, "valence_spin_splitting_coefficient_α_eV_Å": 0, "conduction_spin_splitting_meV": 0, "conduction_spin_splitting_coefficient_α_eV_Å": 0}, "ground_state": {"method": "r²SCAN", "program": "dft", "energy_above_hull_meV_per_atom": 19, "magnetic_order": "none"}, "notes_on_the_results": {"notes": ["Without the coupling, neither edge is a threefold level that lies clear of the other bands, so no split-off energy is given.", "The remaining notes are on the crystal's structure and ground state.", "An estimate puts this formula's other structure higher. It rests on a stored DFT result in the DFT code's r²SCAN+rVV10, shifted by a fit to the scale of the DFT code's r²SCAN. Only the shift depends on a structure that a learned potential relaxed."]}, "run_times": {"this_property": ["r²SCAN+SOC single point with band energies (28 atoms, 30 k-points, with a search for the band edges over many further k-points): 35 s on 16 vCPUs (AMD EPYC)."]}}